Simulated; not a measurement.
{"subject": "Diffusion of W along the coincidence interface of Cu(111) with Si-terminated 3C-SiC(111)", "series": ["Solutes and the host's own atoms diffusing along the coincidence interface of Cu(111) with Si-terminated 3C-SiC(111), in which the moving element changes", "Diffusion of W along interfaces of Cu (fcc), in which the liner or cap changes"], "method": "Plane-wave PAW r²SCAN, at a cutoff of 450 eV, with no spin–orbit coupling, zero-point energy, tunnelling or entropy. The periodic cell has 163 sites and one defect, 9.1 Å from its images. Its size is fixed, as are the atoms at its second interface, 14.4 Å away through the Cu and 10.3 Å on the other side. The perfect crystal's cell has 108 sites, and meshes that are about as dense. A learned potential proposed the defect's forms and the hops between them, some of several atoms at once, from 4.5 Å into the Cu, where heights are negative, to 1.0 Å beyond the interface. The guest wasn't tried on the sites of the SiC or inside that, where it may lie lower. An optimiser of ours then relaxed on r²SCAN's forces the forms that might be lowest, and the forms and saddles of the lowest routes, aiming at 0.03 eV/Å, on 6 k-points and with a Gaussian smearing of 0.25 eV. It passed by those of the host's hops that the potential, corrected by the case's DFT results, put about 0.3 eV or more under their route's top. Hops in which atoms pass from site to site in a ring round the cell were left out. Each relaxed hop was traced from end to end, in steps that move no atom by more than about 1 Å, so a short one may have no points but its ends and its top. No frequencies were calculated. Each energy is a single point on 34 k-points, with a search for lower electronic states, extrapolated from a smearing of 0.15 eV. There the program solves a few k-points and interpolates to the rest, and the search's trials take a coarser mesh. The other methods are such single points on r²SCAN's deciding structures, on 34 k-points, scaled to their own volume of Cu: PBEsol (390 eV, lengths × 0.9964) and RPBE (390 eV, lengths × 1.0269). Lengths, charges and moments are r²SCAN's. A route is a chain of hops that carries W on without end, at least partly along the named direction, and its migration barrier is its highest point over that defect's lowest form. A guest and its vacancy or extra atom travel together, within about half the cell's width, so routes on which they part are left out. Each activation energy counts from the lowest state in its own cell, so where the interface binds the mover it can have a higher one than the crystal and still carry more. An activation energy adds the cost of forming that defect from the lowest state of W in the same cell, with the host's atoms taken from or given to the perfect crystal.", "known_errors": "In random cases without a gap, a second search, twice as hard and on another potential, changed the easiest direction's value by 0.03 eV on average (2% of the mean value), and by over 0.1 eV in 4 of 32, and the other direction's by 0.02 eV on average (1% of the mean value), and by over 0.1 eV in 3 of 32. In tests, mostly of metals' grain boundaries, a new search in a cell of about twice the area changed the easiest direction's value by 0.15 eV on average (8% of the mean value), and by over 0.1 eV in 7 of 12, and the other direction's by 0.13 eV on average (6% of the mean value), and by over 0.1 eV in 3 of 11. One ordered boundary or interface at 0 K isn't a real one, which is more disordered and has many routes.", "lab_check": "This sort missed its lab check, of activation energies along wires' interfaces. Differences between liners or caps were off by 0.39 eV, or 128% of their measured size. Real liners and caps are often amorphous, and ours are crystals.", "clean_interface": {"method": "r²SCAN", "surface_cells_of_wire_and_partner": [13, 9], "angle_between_their_shortest_lattice_vectors_deg": 13.9, "wire_strain_percent": 0, "partner_principal_strains_percent": [-1.4, -1.4], "wire_thickness_A": 14.4, "partner_thickness_A": 10.3, "wire_atoms_in_a_full_layer": 13, "wire_atoms_added_at_the_interface": 0, "wires_outer_layers": [{"atoms": 13, "spacing_from_the_partners_first_layer_A": 2.2}], "pairs_across_the_interface": {"Cu-C": {"shortest_A": 2.81}, "Cu-Si": {"shortest_A": 2.33, "within_2.92_A": {"pairs_per_nm2": 26.4, "mean_A": 2.55}}}, "work_of_separation_J_m2": 3.3, "work_of_parting_one_layer_within_the_wire_J_m2": 2.95, "found_by": "learned potentials' searches over translations and the number of the wire's atoms, with the lowest forms relaxed in r²SCAN. The orientation and termination were chosen, and the interface was kept sharp."}, "doubts": ["Some of these results are doubtful; see the notes after them."], "in_the_perfect_crystal": [{"defect": "W on a site", "searched": {"PET-MAD": {"starts": 5, "forms": 1}, "r²SCAN": {"forms": 1}}, "forms": [{"form": "A", "W": {"neighbours_A": {"Cu": [2.57, 2.57, 2.57, 2.57, 2.57, 2.57, 2.57, 2.57, 2.57, 2.57, 2.57, 2.57]}, "next_atom_beyond_those_A": 3.58, "Voronoi_volume_A3": 12.0, "from_the_nearest_Cu_site_A": 0.0, "Bader_charge_e": 0.57, "moment_muB": 0.0}, "over_the_lowest_form_eV": {"r²SCAN": 0.0}}], "lowest_form_over_the_lowest_state_of_W_here_eV": {"r²SCAN": 0.0, "PBEsol": 0.0, "RPBE": 0.0}}, {"defect": "W in place of Cu, with one Cu vacancy", "searched": {"PET-MAD": {"starts": 20, "forms": 5, "paths": 8}, "r²SCAN": {"forms": 5, "paths": 1}}, "forms": [{"form": "A", "W": {"neighbours_A": {"Cu": [2.56, 2.56, 2.57, 2.57, 2.57, 2.57, 2.57, 2.57, 2.57, 2.57, 2.58, 2.58]}, "next_atom_beyond_those_A": 3.56, "Voronoi_volume_A3": 12.0, "from_the_nearest_Cu_site_A": 0.02, "Bader_charge_e": 0.58, "moment_muB": 0.0}, "emptiest_Cu_site_before_it_was_emptied": {"neighbours_A": {"Cu": [2.53, 2.53, 2.53, 2.53, 2.53, 2.53, 2.53, 2.53, 2.53, 2.53, 2.53, 2.53]}, "next_atom_beyond_those_A": 3.58, "Voronoi_volume_A3": 11.4}, "nearest_atom_to_that_site_now_A": 2.47, "W_to_that_A": 4.36, "over_the_lowest_form_eV": {"r²SCAN": 0.0}}, {"form": "B", "W": {"neighbours_A": {"Cu": [2.56, 2.56, 2.56, 2.56, 2.56, 2.56, 2.56, 2.57, 2.57, 2.57, 2.57, 2.57]}, "next_atom_beyond_those_A": 3.57, "Voronoi_volume_A3": 11.9, "from_the_nearest_Cu_site_A": 0.0, "Bader_charge_e": 0.56, "moment_muB": 0.0}, "emptiest_Cu_site_before_it_was_emptied": {"neighbours_A": {"Cu": [2.53, 2.53, 2.53, 2.53, 2.53, 2.53, 2.53, 2.53, 2.53, 2.53, 2.53, 2.53]}, "next_atom_beyond_those_A": 3.58, "Voronoi_volume_A3": 11.4}, "nearest_atom_to_that_site_now_A": 2.49, "W_to_that_A": 3.57, "over_the_lowest_form_eV": {"r²SCAN": 0.04}}, {"form": "C", "W": {"neighbours_A": {"Cu": [2.56, 2.56, 2.56, 2.56, 2.57, 2.57, 2.57, 2.57, 2.57, 2.57, 2.58, 2.6]}, "next_atom_beyond_those_A": 3.57, "Voronoi_volume_A3": 12.0, "from_the_nearest_Cu_site_A": 0.02, "Bader_charge_e": 0.58, "moment_muB": 0.0}, "emptiest_Cu_site_before_it_was_emptied": {"neighbours_A": {"Cu": [2.53, 2.53, 2.53, 2.53, 2.53, 2.53, 2.53, 2.53, 2.53, 2.53, 2.53, 2.53]}, "next_atom_beyond_those_A": 3.58, "Voronoi_volume_A3": 11.4}, "nearest_atom_to_that_site_now_A": 2.44, "W_to_that_A": 5.04, "over_the_lowest_form_eV": {"r²SCAN": 0.07}}, {"form": "D", "W": {"neighbours_A": {"Cu": [2.53, 2.53, 2.53, 2.53, 2.56, 2.56, 2.6, 2.6, 2.6, 2.6, 2.61]}, "next_atom_beyond_those_A": 3.46, "Voronoi_volume_A3": 13.0, "from_the_nearest_Cu_site_A": 0.1, "Bader_charge_e": 0.59, "moment_muB": 0.0}, "emptiest_Cu_site_before_it_was_emptied": {"neighbours_A": {"Cu": [2.53, 2.53, 2.53, 2.53, 2.53, 2.53, 2.53, 2.53, 2.53, 2.53, 2.53, 2.53]}, "next_atom_beyond_those_A": 3.58, "Voronoi_volume_A3": 11.4}, "nearest_atom_to_that_site_now_A": 2.43, "W_to_that_A": 2.43, "over_the_lowest_form_eV": {"r²SCAN": 0.11}}], "lowest_form_over_the_lowest_state_of_W_here_eV": {"r²SCAN": 1.12, "PBEsol": 1.21, "RPBE": 0.97}, "main_hops": [{"hop": 1, "between_forms": ["D", "D"], "atoms_that_move_A": [["W", 2.33]], "W_at_the_top": {"neighbours_A": {"Cu": [2.42, 2.43, 2.43, 2.43, 2.72, 2.72, 2.73, 2.73]}, "next_atom_beyond_those_A": 3.27, "Voronoi_volume_A3": 14.8, "Bader_charge_e": 0.61, "moment_muB": 0.36}, "top_over_its_two_ends_eV": {"r²SCAN": [1.05, 1.05]}, "top_over_the_lowest_form_eV": {"r²SCAN": 1.15}}], "lowest_route_in_any_direction": {"hops_in_a_repeat": 5, "repeat_A": 2.53, "highest_hop": 1, "migration_barrier_eV": {"r²SCAN": 1.15, "PBEsol": 1.14, "RPBE": 1.14}}}, {"defect": "W as an interstitial, or on a site beside an interstitial Cu atom", "not_calculated": "The learned potential put this defect's forms, and any routes that it found, over 1 eV above another's."}], "at_the_interface": [{"defect": "W on a site", "searched": {"PET-MAD": {"starts": 26, "forms": 10}, "r²SCAN": {"forms": 1}}, "forms": [{"form": "A", "W": {"height_A": -0.81, "neighbours_A": {"C": [2.49], "Cu": [2.55, 2.56, 2.57, 2.61, 2.62, 2.65, 2.72, 2.72, 2.77], "Si": [2.6, 2.61, 2.7]}, "next_atom_beyond_those_A": 3.71, "Voronoi_volume_A3": 12.7, "from_the_nearest_Cu_site_A": 0.37, "Bader_charge_e": 0.53, "moment_muB": 0.0}, "over_the_lowest_form_eV": {"r²SCAN": 0.0}}], "lowest_form_over_the_lowest_state_of_W_here_eV": {"r²SCAN": 0.0, "PBEsol": 0.0, "RPBE": 0.0}}, {"defect": "W in place of Cu, with one Cu vacancy", "searched": {"PET-MAD": {"starts": 240, "forms": 211, "paths": 248}, "r²SCAN": {"forms": 31, "paths": 14, "further_tops_looked_at": 8}}, "forms": [{"form": "A", "W": {"height_A": -0.81, "neighbours_A": {"C": [2.48], "Cu": [2.55, 2.57, 2.62, 2.63, 2.64, 2.66, 2.71, 2.72, 2.75], "Si": [2.58, 2.63, 2.71]}, "next_atom_beyond_those_A": 3.71, "Voronoi_volume_A3": 12.8, "from_the_nearest_Cu_site_A": 0.35, "Bader_charge_e": 0.54, "moment_muB": -0.0}, "emptiest_Cu_site_before_it_was_emptied": {"height_A": -1.07, "neighbours_A": {"Cu": [2.47, 2.51, 2.51, 2.54, 2.55, 2.56, 2.57, 2.57, 2.58], "Si": [2.6, 2.74]}, "next_atom_beyond_those_A": 3.11, "Voronoi_volume_A3": 12.4}, "nearest_atom_to_that_site_now_A": 2.21, "W_to_that_A": 4.68, "over_the_lowest_form_eV": {"r²SCAN": 0.0}}, {"form": "B", "W": {"height_A": -0.82, "neighbours_A": {"C": [2.5], "Cu": [2.51, 2.53, 2.66, 2.68, 2.68, 2.69, 2.7, 2.79], "Si": [2.57, 2.64, 2.69]}, "next_atom_beyond_those_A": 3.58, "Voronoi_volume_A3": 14.1, "from_the_nearest_Cu_site_A": 0.38, "Bader_charge_e": 0.56, "moment_muB": 0.0}, "emptiest_Cu_site_before_it_was_emptied": {"height_A": -1.07, "neighbours_A": {"Cu": [2.47, 2.51, 2.51, 2.54, 2.55, 2.56, 2.57, 2.57, 2.58], "Si": [2.6, 2.74]}, "next_atom_beyond_those_A": 3.11, "Voronoi_volume_A3": 12.4}, "nearest_atom_to_that_site_now_A": 2.28, "W_to_that_A": 2.31, "over_the_lowest_form_eV": {"r²SCAN": 0.06}}, {"form": "C", "W": {"height_A": -3.24, "neighbours_A": {"Cu": [2.52, 2.52, 2.52, 2.53, 2.54, 2.55, 2.59, 2.59, 2.61, 2.63, 2.63]}, "next_atom_beyond_those_A": 3.39, "Voronoi_volume_A3": 13.0, "from_the_nearest_Cu_site_A": 0.1, "Bader_charge_e": 0.55, "moment_muB": 0.0}, "emptiest_Cu_site_before_it_was_emptied": {"height_A": -3.2, "neighbours_A": {"Cu": [2.5, 2.51, 2.52, 2.52, 2.52, 2.52, 2.53, 2.53, 2.54, 2.54, 2.56, 2.58]}, "next_atom_beyond_those_A": 3.51, "Voronoi_volume_A3": 11.4}, "nearest_atom_to_that_site_now_A": 2.36, "W_to_that_A": 2.43, "over_the_lowest_form_eV": {"r²SCAN": 1.23}}, {"form": "D", "W": {"height_A": -3.19, "neighbours_A": {"Cu": [2.52, 2.53, 2.53, 2.54, 2.56, 2.56, 2.59, 2.6, 2.61, 2.61, 2.63]}, "next_atom_beyond_those_A": 3.37, "Voronoi_volume_A3": 13.0, "from_the_nearest_Cu_site_A": 0.09, "Bader_charge_e": 0.57, "moment_muB": 0.0}, "emptiest_Cu_site_before_it_was_emptied": {"height_A": -3.24, "neighbours_A": {"Cu": [2.49, 2.49, 2.51, 2.51, 2.52, 2.52, 2.52, 2.52, 2.54, 2.54, 2.55, 2.57]}, "next_atom_beyond_those_A": 3.52, "Voronoi_volume_A3": 11.4}, "nearest_atom_to_that_site_now_A": 2.38, "W_to_that_A": 2.5, "over_the_lowest_form_eV": {"r²SCAN": 1.23}}], "main_hops": [{"hop": 1, "between_forms": ["D", "C"], "atoms_that_move_A": [["W", 2.41]], "W_at_the_top": {"height_A": -3.27, "neighbours_A": {"Cu": [2.4, 2.41, 2.42, 2.43, 2.65, 2.65, 2.67, 2.68]}, "next_atom_beyond_those_A": 3.19, "Voronoi_volume_A3": 14.5, "Bader_charge_e": 0.55, "moment_muB": -0.0}, "top_over_its_two_ends_eV": {"r²SCAN": [1.16, 1.16]}, "top_over_the_lowest_form_eV": {"r²SCAN": 2.39}}], "lowest_route_along_[-101]": {"hops_in_a_repeat": 17, "repeat_A": {"[-101]": 6.32, "[1-21]": 6.57}, "highest_hop": 1, "migration_barrier_eV": {"r²SCAN": 2.39, "PBEsol": 2.34, "RPBE": 2.17}}, "lowest_route_along_[1-21]": {"hops_in_a_repeat": 17, "repeat_A": {"[-101]": 6.32, "[1-21]": 6.57}, "highest_hop": 1, "migration_barrier_eV": {"r²SCAN": 2.39, "PBEsol": 2.34, "RPBE": 2.17}}}, {"defect": "W as an interstitial, or on a site beside an interstitial Cu atom", "not_calculated": "The learned potential put this defect's forms, and any routes that it found, over 1 eV above another's."}], "result": {"in the perfect crystal": {"carried_in_r²SCAN_by": "W in place of Cu, with one Cu vacancy", "activation_energy_eV": {"r²SCAN": 2.27, "PBEsol": 2.36, "RPBE": 2.11}}, "along [-101]": {"carried_in_r²SCAN_by": "W in place of Cu, with one Cu vacancy", "activation_energy_eV": {"r²SCAN": 3.34, "PBEsol": 3.42, "RPBE": 3.04}}, "along [1-21]": {"carried_in_r²SCAN_by": "W in place of Cu, with one Cu vacancy", "activation_energy_eV": {"r²SCAN": 3.34, "PBEsol": 3.42, "RPBE": 3.04}}, "segregation_energy_eV_negative_if_bound": {"r²SCAN": -1.16, "PBEsol": -1.13, "RPBE": -1.05}, "easiest_top_over_the_lowest_state_in_the_perfect_crystal_eV": {"r²SCAN": 2.18, "PBEsol": 2.29, "RPBE": 1.99}, "easiest_direction_less_the_perfect_crystal_eV": {"r²SCAN": 1.07, "PBEsol": 1.06, "RPBE": 0.93}, "agreement": "The methods agree on the sign. In r²SCAN, PBEsol and RPBE the activation energy is higher along the interface. They span 0.14 eV, or 13% of the largest.", "with_the_segregation_energy_counted": {"about": "That difference plus the segregation energy is the change in the activation energy of the flux of W, while it's dilute and in equilibrium with the perfect crystal. A strongly bound one soon fills its sites, and then gains less.", "easiest_direction_less_the_perfect_crystal_eV": {"r²SCAN": -0.09, "PBEsol": -0.07, "RPBE": -0.12}, "agreement": "The methods agree on the sign. In r²SCAN, PBEsol and RPBE that flux has a lower activation energy along the interface. They span 0.05 eV, or 42% of the largest."}, "log10_rates": {"about": "The common logarithm of (kT/h) exp(−E/kT), per second, with that activation energy as E. The prefactor is assumed, and entropies and correlation are left out, so it may be off by a few powers of ten.", "at_100_C": {"easiest direction": {"r²SCAN": -32.2, "PBEsol": -33.3, "RPBE": -28.2, "spread": 5.1}, "perfect crystal": {"r²SCAN": -17.8, "PBEsol": -19.0, "RPBE": -15.6, "spread": 3.4}}, "at_400_C": {"easiest direction": {"r²SCAN": -11.9, "PBEsol": -12.5, "RPBE": -9.6, "spread": 2.9}, "perfect crystal": {"r²SCAN": -3.8, "PBEsol": -4.5, "RPBE": -2.7, "spread": 1.8}}}}, "structures": {"of": "W in place of Cu, with one Cu vacancy, at the interface, relaxed in r²SCAN", "cell_A": [[8.8487, 2.1895, 0.0], [-6.3205, 6.5684, 0.0], [0.0, 0.0, 24.6907]], "interface_at_z_A": 12.35, "symbols": "Si Si Si Si Si Si Si Si Si C C C C C C C C C Cu Cu Cu Cu Cu Cu Cu Cu Cu Cu Cu Cu Cu Si Si Si Si Si Si Si Si Si C C C C C C C C C Si Si Si Si Si Si Si Si Si C C C C C C C C C Si Si Si Si Si Si Si Si Si C C C C C C C C C Cu Cu Cu Cu Cu Cu Cu Cu Cu Cu Cu Cu Cu Cu Cu Cu Cu Cu Cu Cu Cu Cu Cu Cu Cu Cu Cu Cu Cu Cu Cu Cu Cu Cu Cu Cu Cu Cu Cu Cu Cu Cu Cu Cu Cu Cu Cu Cu Cu Cu Cu Cu Cu Cu Cu Cu Cu Cu Cu Cu Cu Cu Cu Cu Cu Cu Cu Cu Cu Cu Cu Cu Cu Cu Cu Cu W", "lowest_form_A": [[-2.1, 2.19, 21.06], [-6.31, 6.56, 21.04], [0.85, 2.91, 21.06], [-4.21, 4.38, 21.06], [-3.35, 7.3, 21.06], [3.8, 3.65, 21.06], [-1.25, 5.11, 21.08], [5.92, 1.46, 21.06], [1.69, 5.83, 21.06], [-0.83, 3.4, 21.69], [1.28, 1.2, 21.67], [2.11, 4.13, 21.62], [-2.94, 5.59, 21.69], [4.23, 1.94, 21.62], [5.06, 4.87, 21.62], [0.01, 6.33, 21.69], [7.19, 2.69, 21.67], [2.94, 7.06, 21.67], [5.03, 4.46, 23.58], [3.69, 6.58, 23.55], [-6.31, 6.56, 23.5], [-1.25, 2.24, 23.5], [-2.57, 4.43, 23.49], [-3.74, 6.54, 23.5], [1.32, 2.08, 23.55], [-0.01, 4.31, 23.49], [-1.18, 6.58, 23.49], [3.9, 2.17, 23.58], [2.48, 4.3, 23.58], [1.23, 6.54, 23.5], [6.4, 2.28, 23.55], [2.88, 0.71, 13.47], [-1.31, 5.12, 13.42], [-0.44, 8.03, 13.44], [0.84, 2.9, 13.44], [1.68, 5.86, 13.43], [-6.35, 6.57, 13.46], [3.76, 3.72, 13.47], [-4.23, 4.4, 13.46], [6.73, 4.4, 13.44], [4.17, 1.96, 14.02], [-0.02, 6.33, 14.08], [7.13, 2.69, 14.1], [2.07, 4.15, 14.11], [2.93, 7.06, 14.12], [1.23, 1.21, 14.14], [5.05, 4.89, 14.12], [-2.97, 5.6, 14.13], [-0.85, 3.42, 14.08], [-2.97, 5.6, 16.01], [-0.85, 3.42, 15.99], [-0.01, 6.33, 15.99], [1.24, 1.21, 16.01], [2.09, 4.15, 16.0], [2.94, 7.06, 16.0], [4.19, 1.96, 15.98], [5.05, 4.88, 16.01], [7.15, 2.68, 16.0], [-1.7, 6.83, 16.61], [0.4, 4.63, 16.63], [1.25, 7.55, 16.62], [2.51, 2.44, 16.61], [3.36, 5.36, 16.63], [-4.65, 6.08, 16.64], [5.46, 3.16, 16.61], [-2.53, 3.9, 16.64], [-0.44, 1.71, 16.63], [-2.53, 3.9, 18.53], [-0.43, 1.71, 18.52], [0.42, 4.62, 18.53], [-4.64, 6.08, 18.53], [2.53, 2.43, 18.52], [3.37, 5.35, 18.53], [-1.69, 6.82, 18.53], [5.47, 3.16, 18.52], [1.26, 7.54, 18.52], [-1.27, 5.11, 19.16], [0.84, 2.91, 19.15], [1.68, 5.84, 19.15], [-3.37, 7.3, 19.15], [3.79, 3.65, 19.14], [-4.22, 4.38, 19.16], [-0.42, 8.03, 19.15], [-2.11, 2.19, 19.15], [-6.32, 6.57, 19.14], [6.36, 3.65, 0.91], [5.09, 5.85, 0.91], [-5.01, 5.84, 0.9], [0.03, 1.44, 0.91], [-1.24, 3.64, 0.88], [-2.47, 5.84, 0.88], [2.59, 1.44, 0.91], [1.29, 3.61, 0.91], [0.06, 5.8, 0.88], [5.14, 1.44, 0.9], [3.84, 3.63, 0.92], [2.56, 5.8, 0.92], [1.32, 8.0, 0.9], [7.67, 2.89, 2.98], [-2.45, 2.9, 2.97], [-3.7, 5.09, 2.97], [1.35, 0.7, 2.98], [0.07, 2.89, 2.98], [-1.18, 5.08, 2.96], [-2.43, 7.27, 2.97], [2.61, 2.89, 2.99], [1.34, 5.07, 2.98], [0.1, 7.26, 2.97], [5.14, 2.89, 2.98], [3.88, 5.08, 2.99], [2.62, 7.27, 2.97], [-2.4, 4.34, 5.04], [-3.66, 6.53, 5.03], [1.38, 2.14, 5.05], [0.12, 4.33, 5.05], [-1.13, 6.52, 5.04], [3.92, 2.15, 5.04], [2.65, 4.33, 5.05], [1.39, 6.52, 5.04], [6.44, 2.14, 5.04], [5.18, 4.34, 5.04], [3.92, 6.53, 5.04], [-6.2, 6.53, 5.04], [-1.14, 2.15, 5.05], [-1.11, 3.59, 7.12], [-2.36, 5.79, 7.11], [2.71, 1.41, 7.11], [1.44, 3.58, 7.13], [0.17, 5.77, 7.12], [5.22, 1.4, 7.12], [3.96, 3.58, 7.12], [2.69, 5.77, 7.11], [1.42, 7.97, 7.09], [6.47, 3.59, 7.11], [5.21, 5.78, 7.11], [-4.88, 5.79, 7.08], [0.16, 1.4, 7.1], [0.19, 2.86, 9.19], [-1.05, 5.02, 9.19], [-2.31, 7.22, 9.21], [2.76, 2.83, 9.24], [1.46, 5.0, 9.19], [0.21, 7.21, 9.17], [5.25, 2.84, 9.23], [3.99, 5.02, 9.18], [2.74, 7.23, 9.11], [7.78, 2.86, 9.13], [-2.34, 2.85, 9.18], [-3.59, 5.04, 9.14], [1.47, 0.68, 9.15], [1.41, 2.22, 11.26], [-0.97, 6.35, 11.28], [2.76, 4.33, 11.3], [1.55, 6.46, 11.16], [6.6, 2.05, 11.23], [5.36, 4.32, 11.32], [4.05, 6.5, 11.18], [-6.1, 6.53, 11.14], [-1.04, 2.14, 11.24], [-2.26, 4.32, 11.26], [-3.61, 6.46, 11.21], [4.05, 2.04, 11.54]], "top_of_the_easiest_route_A": [[-2.1, 2.19, 21.06], [-6.31, 6.56, 21.04], [0.85, 2.91, 21.06], [-4.21, 4.38, 21.06], [-3.35, 7.3, 21.06], [3.8, 3.65, 21.06], [-1.25, 5.11, 21.08], [5.92, 1.46, 21.06], [1.69, 5.83, 21.06], [-0.83, 3.4, 21.69], [1.28, 1.2, 21.67], [2.11, 4.13, 21.62], [-2.94, 5.59, 21.69], [4.23, 1.94, 21.62], [5.06, 4.87, 21.62], [0.01, 6.33, 21.69], [7.19, 2.69, 21.67], [2.94, 7.06, 21.67], [5.03, 4.46, 23.58], [3.69, 6.58, 23.55], [-6.31, 6.56, 23.5], [-1.25, 2.24, 23.5], [-2.57, 4.43, 23.49], [-3.74, 6.54, 23.5], [1.32, 2.08, 23.55], [-0.01, 4.31, 23.49], [-1.18, 6.58, 23.49], [3.9, 2.17, 23.58], [2.48, 4.3, 23.58], [1.23, 6.54, 23.5], [6.4, 2.28, 23.55], [2.95, 0.72, 13.43], [-1.25, 5.1, 13.44], [-0.42, 8.0, 13.44], [0.85, 2.94, 13.43], [1.71, 5.85, 13.46], [-6.31, 6.55, 13.41], [3.8, 3.65, 13.48], [-4.18, 4.37, 13.47], [6.74, 4.36, 13.5], [4.22, 1.94, 14.1], [0.02, 6.31, 14.11], [7.18, 2.65, 14.1], [2.11, 4.14, 14.11], [2.98, 7.05, 14.1], [1.26, 1.22, 14.07], [5.06, 4.86, 14.15], [-2.93, 5.6, 14.12], [-0.83, 3.4, 14.12], [-2.94, 5.59, 16.01], [-0.83, 3.4, 16.01], [0.01, 6.32, 16.01], [1.27, 1.22, 15.98], [2.12, 4.14, 16.01], [2.97, 7.05, 16.0], [4.22, 1.94, 16.01], [5.06, 4.86, 16.03], [7.17, 2.66, 16.0], [-1.67, 6.81, 16.64], [0.43, 4.62, 16.64], [1.28, 7.53, 16.63], [2.53, 2.43, 16.62], [3.38, 5.35, 16.64], [-4.62, 6.08, 16.62], [5.49, 3.15, 16.63], [-2.52, 3.89, 16.64], [-0.41, 1.7, 16.62], [-2.52, 3.89, 18.54], [-0.41, 1.7, 18.52], [0.43, 4.62, 18.54], [-4.62, 6.08, 18.52], [2.54, 2.43, 18.53], [3.38, 5.35, 18.54], [-1.67, 6.81, 18.54], [5.49, 3.16, 18.53], [1.27, 7.54, 18.52], [-1.25, 5.11, 19.17], [0.85, 2.91, 19.15], [1.69, 5.84, 19.16], [-3.36, 7.29, 19.15], [3.8, 3.64, 19.14], [-4.21, 4.38, 19.15], [-0.4, 8.02, 19.16], [-2.09, 2.19, 19.15], [-6.31, 6.56, 19.14], [6.32, 3.67, 0.91], [5.05, 5.86, 0.9], [-5.04, 5.85, 0.89], [-0.0, 1.45, 0.89], [-1.28, 3.65, 0.88], [-2.5, 5.86, 0.88], [2.56, 1.46, 0.91], [1.26, 3.62, 0.9], [0.02, 5.81, 0.89], [5.11, 1.46, 0.91], [3.81, 3.65, 0.91], [2.53, 5.81, 0.91], [1.29, 8.01, 0.9], [7.6, 2.92, 2.95], [-2.52, 2.94, 2.97], [-3.78, 5.12, 2.96], [1.28, 0.73, 2.94], [0.0, 2.92, 2.95], [-1.25, 5.11, 2.97], [-2.49, 7.3, 2.96], [2.56, 2.93, 2.96], [1.28, 5.09, 2.98], [0.03, 7.29, 2.98], [5.09, 2.92, 2.97], [3.81, 5.11, 2.98], [2.54, 7.28, 2.95], [-2.52, 4.4, 5.05], [-3.77, 6.58, 5.01], [1.32, 2.22, 4.95], [0.01, 4.38, 5.06], [-1.24, 6.58, 5.05], [3.84, 2.21, 5.02], [2.54, 4.38, 5.06], [1.27, 6.56, 5.05], [6.35, 2.2, 5.03], [5.08, 4.38, 5.05], [3.81, 6.55, 5.03], [-6.3, 6.53, 4.94], [-1.26, 2.21, 5.01], [-1.25, 3.63, 7.16], [-2.51, 5.85, 7.12], [2.61, 1.49, 7.04], [1.23, 3.6, 7.16], [-0.0, 5.85, 7.13], [5.1, 1.5, 7.1], [3.8, 3.67, 7.13], [2.49, 5.83, 7.13], [1.29, 8.09, 7.1], [6.38, 3.67, 7.16], [5.03, 5.84, 7.1], [-5.03, 5.82, 7.04], [0.12, 1.4, 6.85], [-1.31, 5.07, 9.2], [-2.43, 7.35, 9.16], [2.51, 2.92, 9.17], [1.16, 5.04, 9.21], [0.04, 7.34, 9.15], [5.09, 2.99, 9.19], [3.63, 5.15, 9.23], [2.5, 7.4, 9.12], [-2.8, 3.04, 9.23], [-3.84, 5.17, 9.16], [1.44, 0.72, 9.03], [1.04, 2.36, 11.06], [-0.16, 4.42, 11.28], [-1.29, 6.64, 11.27], [3.71, 2.27, 11.32], [2.4, 4.43, 11.41], [1.26, 6.6, 11.2], [6.28, 2.22, 11.2], [4.88, 4.45, 11.39], [3.73, 6.71, 11.26], [-6.41, 6.73, 11.03], [-1.58, 2.28, 11.28], [-2.66, 4.52, 11.32], [-3.85, 6.74, 11.18], [-0.66, 1.9, 9.08]]}, "notes_on_the_results": {"doubts": ["For W in place of Cu, with one Cu vacancy, at the interface: in this narrow cell it can travel through its periodic image, by a closed row of displaced atoms or by leaving a part of itself behind, which is no lone defect's route. Such forms, and the hops whose proposed paths do so, were set aside. "]}, "run_times": ["search for forms and paths on the learned potential PET-MAD, 19 runs (107 to 163 atoms): 1 to 2,587 s each on 8 vCPUs (AMD EPYC 9755, Intel Xeon).", "search for forms and paths on the learned potential PET-MAD, 3 runs (162 to 164 atoms): 1,044 to 12,728 s each on 16 vCPUs (AMD EPYC 9755, Intel Xeon 6975P-C).", "force constants on the learned potential PET-MAD, from which DFT's optimiser starts, 18 runs (162 to 163 atoms): 82 to 435 s each on 8 vCPUs (AMD EPYC 9755).", "r²SCAN relaxations of forms, paths and saddles in the DFT code, 20 runs (162 to 163 atoms): 16 to 203 s each on one H100.", "r²SCAN single point, with a search for lower electronic states, in the DFT code, 12 runs (107 to 163 atoms): 29 to 44 s each on one H100.", "PBEsol stresses of the perfect crystal, for its lattice, in the DFT code (1 atoms): 4 s on 16 vCPUs (AMD EPYC).", "PBEsol single point, with a search for lower electronic states, in the DFT code, 7 runs (107 to 163 atoms): 21 to 44 s each on one H100.", "RPBE stresses of the perfect crystal, for its lattice, in the DFT code (1 atoms): 5 s on 16 vCPUs (AMD EPYC).", "RPBE single point, with a search for lower electronic states, in the DFT code, 7 runs (107 to 163 atoms): 24 to 39 s each on one H100.", "r²SCAN single point, with a search for lower electronic states, in the DFT code (163 atoms): 45 s on one H200.", "PBEsol single point, with a search for lower electronic states, in the DFT code (163 atoms): 28 s on one H200.", "RPBE single point, with a search for lower electronic states, in the DFT code (163 atoms): 33 s on one H200.", "r²SCAN relaxations of forms, paths and saddles in the DFT code, 6 runs (107 to 108 atoms): 463 to 1,531 s each on 8 vCPUs (AMD EPYC 9755).", "r²SCAN single point, with a search for lower electronic states, in the DFT code (108 atoms): 371 s on 16 vCPUs (AMD EPYC).", "PBEsol single point, with a search for lower electronic states, in the DFT code (108 atoms): 364 s on 8 vCPUs (AMD EPYC).", "RPBE single point, with a search for lower electronic states, in the DFT code (108 atoms): 389 s on 8 vCPUs (AMD EPYC)."]}